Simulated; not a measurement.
{"formula": "C9H3Cl4NO2", "space_group": "P2_12_12_1", "property": "orbital make-up of the electronic states", "method": {"name": "r²SCAN+rVV10, with Löwdin's projections of the states", "program": "our DFT code", "known_error": "In our tests on 61 crystals, our DFT code and VASP agreed within 0.05 eV on a centre and 1 point on a share nine times in ten, but another choice of orbitals often changes a share by 10 to 60% of itself, and typically moves a centre by 0.1 eV, or by 0.3 for an early metal's d and 0.7 for a metal's p."}, "notes": ["Our DFT code projects the states on free atoms' orbitals, made orthogonal by Löwdin's method, and our own script averages over energy, so counts and shares are approximate.", "A shell's centre is the mean energy of the middle 80% of its filled states, over all its element's atoms, and its marks are the means around their 10% and 90% points. Its count includes its share of the bonds, so a formally empty shell has one too.", "What a shell has below the lowest energy that is counted, as in the 2s bands of N, O and F, is left out, so its count can be short.", "Energies are from the valence-band top, and states are counted down to −12 eV. A shell may have gaps between its marks, so its centre is a mean and needn't be a level. Weight in a distant band can pull a mark far out, and the centre too.", "The shares of the highest filled and the lowest empty state are means over any states that are degenerate with them. Those within 0.3 eV can differ, since a flatter band nearby can outweigh that state.", "The rest of the states lies in shells that aren't named, such as most elements' outer s, or in no orbital, as between the atoms.", "The remaining notes are on the crystal's structure and ground state.", "In a crystal of molecules, the gap in r²SCAN+rVV10 was typically 35 to 45% narrower than by G₀W₀ in our tests."], "values": {"filled_shells": {"C 2p": {"electrons_per_atom": 2.4, "centre_eV": -5.12, "lower_mark_eV": -9.2, "upper_mark_eV": -1.0}, "H 1s": {"electrons_per_atom": 0.7, "centre_eV": -5.26, "lower_mark_eV": -9.4, "upper_mark_eV": -2.7}, "O 2p": {"electrons_per_atom": 4.5, "centre_eV": -3.43, "lower_mark_eV": -6.5, "upper_mark_eV": -0.5}, "N 2p": {"electrons_per_atom": 3.5, "centre_eV": -2.82, "lower_mark_eV": -8.4, "upper_mark_eV": -0.1}, "Cl 3p": {"electrons_per_atom": 5.0, "centre_eV": -2.63, "lower_mark_eV": -6.3, "upper_mark_eV": -1.3}}, "shares_within_0.3_eV_of_the_valence_band_top_percent": {"N 2p": 45, "C 2p": 20, "O 2p": 16, "Cl 3p": 4, "H 1s": 3, "the rest": 12}, "shares_within_0.3_eV_of_the_conduction_band_bottom_percent": {"C 2p": 59, "O 2p": 27, "Cl 3p": 5, "N 2p": 5, "the rest": 4}, "shares_of_the_highest_filled_state_percent": {"N 2p": 46, "C 2p": 21, "O 2p": 14, "Cl 3p": 4, "H 1s": 3, "the rest": 13}, "shares_of_the_lowest_empty_state_percent": {"C 2p": 59, "O 2p": 27, "Cl 3p": 6, "N 2p": 4, "the rest": 4}}, "structure": {"cell": {"a": 7.483, "b": 10.025, "c": 14.122}, "sites": [["C", "4a", 0.044, 0.0443, 0.1792], ["C", "4a", 0.0572, 0.0855, 0.2793], ["C", "4a", 0.0783, 0.165, 0.4632], ["C", "4a", 0.088, 0.6389, 0.1707], ["C", "4a", 0.1165, 0.606, 0.3754], ["C", "4a", 0.2195, 0.0705, 0.3268], ["C", "4a", 0.2115, 0.4062, 0.8165], ["C", "4a", 0.2303, 0.112, 0.4199], ["C", "4a", 0.2325, 0.3481, 0.715], ["H", "4a", 0.0855, 0.1989, 0.536], ["H", "4a", 0.1474, 0.8957, 0.9602], ["H", "4a", 0.1674, 0.9719, 0.7897], ["O", "4a", 0.1042, 0.3032, 0.6748], ["O", "4a", 0.1511, 0.9733, 0.1404], ["N", "4a", 0.0785, 0.6772, 0.0804], ["Cl", "4a", 0.0274, 0.3327, 0.8737], ["Cl", "4a", 0.0628, 0.7802, 0.3851], ["Cl", "4a", 0.1404, 0.5341, 0.4879], ["Cl", "4a", 0.1713, 0.5806, 0.7959]], "relaxed_in": "r²SCAN+rVV10", "starting_structure": "a measured one from the Crystallography Open Database"}, "ground_state": {"method": "r²SCAN+rVV10", "program": "our DFT code", "energy_above_hull_meV_per_atom": 280, "magnetic_order": "none"}, "run_times": {"this_property": ["Our DFT code, r²SCAN+rVV10 single point with density of states (76 atoms, 36 k-points, 192-point k-mesh for the density of states): 12 min on 16 vCPUs (Intel Xeon)."]}}